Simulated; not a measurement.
{"step": "H2* + Cl* → HCl* + H*", "face": "C54-TiSi₂(131)", "about": "Part of a network of reactions for the thermal atomic layer deposition of TiSi2 on itself. The slab was cut from the crystal at rev-vdW-DF2's lattice (a = 4.805, b = 8.267, c = 8.541 Å), and is 7.5 Å thick, with its lowest 50% of atoms held and Si and Ti outermost. In rev-vdW-DF2 its surface energy is 10% above that of the lowest face that was tried, (111), at chemical potentials midway between those of the film's equilibria with its two neighbouring solids. In rev-vdW-DF2's tests of this slab with Cl, CO and an adatom, a finer k-mesh than the energies' moved an energy of adsorption by up to 0.01 eV (0.8%), a wider cell (where the site was the same) by 0.008 eV (0.5%), and more held layers by 0.01 eV (0.7%), where the percentages are of those energies' mean size. By rev-vdW-DF2's static energies this ending would take up more Si even at the film's Si-poor limit, so a lone fragment here binds to a face that would probably be partly covered. The film is taken to be this form of the crystal, though it may grow in another, or be amorphous.", "method": "Plane-wave PAW DFT in our DFT code. rev-vdW-DF2 made the structures and vibrations, from starts that learned potentials proposed, and r²SCAN+rVV10, optB88-vdW and RPBE are single points on those structures. optB88-vdW is close kin to rev-vdW-DF2, so their agreement shows little, and RPBE has no dispersion, so it binds large fragments too weakly. A star marks what is adsorbed. Each fragment is alone in its cell on a clean face, where a film that grows is crowded and rough. Energies are electronic, with no zero-point energy unless they say so. The slab is Ti24Si48, with its lowest 36 atoms held, in a cell of 1.11 nm² by 25 Å, with a dipole correction. Its k-mesh is 2×2 shifted for structures and 3×3 shifted for energies, which are extrapolated from a Gaussian smearing of 0.2 eV. Each energy had a search for lower electronic states. rev-vdW-DF2's also tested for a magnet, and the other methods have spin only where it found one. Wavenumbers are with the slab held still, so by the reduced mass the stretch of a bond to one of its atoms is too low, by up to about half where that atom is much the lighter. Reactants and products are each at their lowest found, and apart, from runs that aren't among those timed here. For a metal complex that any cycle doses, a whole silane, H2, O2, O3 and N2O, that is only among the forms in which it lands from the gas. Atoms count as bonded within 1.22 times the sum of their covalent radii plus 0.1 Å, and hollows of different stacking aren't told apart.", "search": "The learned potential PET-MAD began 18 scans and 40 guesses with the bonds half made, and refined the lowest, which it also tried at 24 other places. Another learned potential climbed from 32 copies of the lowest tops. DFT tried 4 of the lowest paths, and a lower one may exist. Moves between sites and conformers are taken to be faster than the step. One calculator jumped between all these structures, which is the likely cause of any warning on its trajectory's energy.", "known_errors": ["Against 15 barriers of small molecules on Ru, Rh, Ir and NiAl, derived from measurements (three are those of functionals that match molecular beams, one of them RPBE), the mean absolute error was 0.41 eV (46% of the mean size) in rev-vdW-DF2, 0.50 (55%) in r²SCAN+rVV10, 0.35 (39%) in optB88-vdW and 0.16 (18%) in RPBE. On average rev-vdW-DF2 put the 7 from the gas 0.56 eV (77%) too low, the 5 splittings on the surface 0.29 eV (31%) too low and the 3 recombinations 0.28 eV (22%) too high. In rev-vdW-DF2, 29 differences between them of over 0.2 eV (0.87 on average) were 58% off, and 86% had the right sign. So rev-vdW-DF2 missed our pass mark (0.2 eV and 25%, with differences under 50% off and 85% right in sign). RPBE met it. Trends between faces are barely tested. No measured case had a halogen, a precursor or a large ligand, or was on Mo or a silicide.", "A random 162 steps were searched again on PET-MAD alone, about three times as hard and from another seed. In rev-vdW-DF2 its top was over 0.1 eV lower (about 14% of a typical barrier) in 24, and that much higher in 11. Only 10 of the lower ones were converged saddles that lead to the products, and those were at most 0.5 eV lower.", "As a test of the program alone, VASP made r²SCAN+rVV10 single points on the same structures for 1099 steps of smaller fragments without spin. Its barriers differed from our DFT code's by a mean 0.004 eV (0.6% of their mean size), and by at most 0.03."], "outcome": "The top is a saddle that was converged on DFT's forces, with a negative curvature along its mode. DFT relaxations from its two sides gave the structures before and after it. Those could stop at 0.05 eV/Å, so either may be a shelf and no true minimum.", "top_above_the_reactants_eV": {"rev-vdW-DF2": 1.54, "r²SCAN+rVV10": 1.61, "optB88-vdW": 1.62, "RPBE": 1.58, "range": "0.08 eV, 5% of their mean size (0.08 eV without RPBE)"}, "rates": {"about": "By transition-state theory, at kT/h over the highest in free energy of the top and the two sides, with no tunnelling, diffusion or count of equivalent paths. Where two fragments meet, a constant is per site, and is to be multiplied by both coverages. The adsorbate's atoms vibrate harmonically on a rigid slab, with imaginary modes and those under 50 cm⁻¹ raised to that, which understates the entropy of what is loosely bound.", "°C": [200, 300, 400], "forward": {"rev-vdW-DF2_zero_point_change_to_the_top_eV": -0.08, "rev-vdW-DF2_prefactor_over_the_top_at_300_°C_per_s": "3.2e+11", "log10_rate_constant_per_s": {"rev-vdW-DF2": [-4.0, -1.3, 0.6], "r²SCAN+rVV10": [-4.7, -1.9, 0.0], "optB88-vdW": [-4.9, -2.0, -0.1], "RPBE": [-4.4, -1.7, 0.3], "range": [0.9, 0.7, 0.7], "range_without_RPBE": [0.9, 0.7, 0.7]}}}, "in_rev-vdW-DF2": {"apart": {"H2*": "H to 1 Ti (×2)", "Cl*": "Cl to 1 Ti", "H*": "H to 2 Ti"}, "along_the_path": {"before": {"eV_against_the_top_on_the_structures_mesh": -1.56, "parting_H1–H2_Å": 0.78, "forming_H1–Cl3_Å": 4.86, "bonded": "H to 1 Ti (×2); Cl to 1 Ti"}, "top": {"eV_against_the_top_on_the_structures_mesh": 0.0, "parting_H1–H2_Å": 1.48, "forming_H1–Cl3_Å": 1.4, "bonded": "H to 2 Ti; Cl to 1 Ti"}, "after": {"eV_against_the_top_on_the_structures_mesh": -0.02, "parting_H1–H2_Å": 2.06, "forming_H1–Cl3_Å": 1.32, "bonded": "H to 2 Ti; Cl to 1 Ti"}}, "at_the_top": {"bonds_to_the_slab_Å": {"H2–Ti(s)": [1.99, 2.1], "Cl3–Ti(s)": [2.62]}, "own_bonds_Å": {"H1–Cl3": 1.4}, "bader_charge_e": -0.62, "bader_charges_e": {"H1": 0.32, "H2": -0.51, "Cl3": -0.42}, "work_function_eV": {"clean": 4.38, "with_it": 4.45}, "d_band_centre_of_the_bonded_atoms_when_clean_eV": 1.04, "largest_move_of_a_slab_atom_Å": 0.25, "wavenumbers_cm-1": "180i 80 117 276 547 650 782 960 1638", "structure_Å": "H1 0.00 0.00 1.80; H2 1.23 0.31 1.05; Cl3 -1.25 -0.35 2.32; Ti(s) 2.18 -0.79 -0.47; Ti(s) 1.34 1.97 -0.04; Ti(s) -2.28 -1.14 0.04"}}, "notes": ["HCl* has no energy, as it relaxed to Cl* + H*."], "doubts": ["Some of these results are doubtful; see the notes after them."], "notes_on_the_results": {"doubts": ["No minimum was found for HCl on this face, so the barrier leaves out the products. With HCl as a gas they lie 2.16 eV above the reactants in rev-vdW-DF2, and 0.62 eV above this top, so freeing it takes at least that much more."]}, "run_times": ["a search for a fragment's poses with the learned potential PET-MAD (74 atoms): 267 s on 16 vCPUs (Intel Xeon).", "a search for a step's saddles with the learned potential PET-MAD (75 atoms): 1,682 s on 16 vCPUs (AMD EPYC).", "rev-vdW-DF2 search for a saddle and its ends in our DFT code, with the learned potential PET-MAD choosing the steps, 2 runs (75 atoms): 491 to 610 s each on 16 vCPUs (AMD EPYC).", "rev-vdW-DF2 relaxation of a slab in our DFT code (72 atoms): 31 s on 16 vCPUs (AMD EPYC).", "rev-vdW-DF2 single point on a slab in our DFT code, with a search for lower electronic states, 3 runs (72 to 75 atoms): 14 to 931 s each on 16 vCPUs (AMD EPYC, Intel Xeon).", "r²SCAN+rVV10 single point on a slab in our DFT code, with a search for lower electronic states, 2 runs (72 to 75 atoms): 104 to 119 s each on 16 vCPUs (AMD EPYC).", "optB88-vdW single point on a slab in our DFT code, with a search for lower electronic states, 2 runs (72 to 75 atoms): 31 to 77 s each on 16 vCPUs (AMD EPYC, Intel Xeon).", "RPBE single point on a slab in our DFT code, with a search for lower electronic states, 2 runs (72 to 75 atoms): 40 to 124 s each on 16 vCPUs (Intel Xeon).", "searches for saddles and their ends with a learned potential, and not DFT (75 atoms): 26 s on one shared H100.", "rev-vdW-DF2 force constants of an adsorbate by finite differences in our DFT code (75 atoms): 297 s on 16 vCPUs (AMD EPYC)."]}